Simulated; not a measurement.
{"series": "Ions by the loss of Cp from ZrCp(NMe2)ₙ, in the gas", "what_changes": "the number of NMe2 ligands, n", "about": "These values are gathered from the members' own records, and the series may have further members that aren't given here. A pair of members is compared in the methods that have both. The methods disagree on it if two put it in opposite orders, each by more than any stated margin, and it's otherwise too close to tell if one is within that margin. Signs are counted likewise. A percentage is null where the mean size is within the margin. Agreement between methods doesn't show that they're right.", "quantities": [{"quantity": "the threshold at 0 K of dissociative attachment, with the electron on what is lost, in eV", "methods_and_checks": ["A threshold is the least energy that an electron has to bring for the parts at rest, with no barrier or resonance calculated, and a negative one means that the step gives out energy. Single points in PySCF, in a triple-zeta basis with diffuse functions (quadruple zeta for CCSD(T)), on ωB97X-D3(BJ) structures, with a shared spin–orbit shift and, unless the value is vertical, zero-point energy. A member may never have been made. Each ion has the lowest form that any start reached. Other isomers weren't searched for, and may lie lower. Thresholds of attachment aren't checked against measurements."], "members": [{"member": "e⁻ + ZrCp → Zr + Cp⁻", "note": "The doublet of ZrCp lies too close to its quartet to be sure of its spin. One determinant may give only part of the spin–orbit lowering of the free Zr, so thresholds that produce it may be too high.", "ωB97M-V": 2.2, "PBE0-D3(BJ)": 2.71, "r²SCAN-D4": 2.6, "B2GP-PLYP-D3(BJ)": 2.26, "CCSD(T)": 2.22}, {"member": "e⁻ + ZrCp(NMe2) → Zr(NMe2) + Cp⁻", "note": "The methods disagree on the spin of Zr(NMe2): the quartet is lower in r²SCAN-D4, by up to 0.06 eV. The relaxed Zr(NMe2) is taken as the doublet in every method.", "ωB97M-V": 2.59, "PBE0-D3(BJ)": 2.84, "r²SCAN-D4": 2.79, "B2GP-PLYP-D3(BJ)": 2.73, "CCSD(T)": 2.59}, {"member": "e⁻ + ZrCp(NMe2)2 → Zr(NMe2)2 + Cp⁻", "note": "The methods disagree on the spin of Zr(NMe2)2: the triplet is lower in r²SCAN-D4, by up to 0.03 eV. The relaxed Zr(NMe2)2 is taken as the singlet in every method. In ωB97M-V, Zr(NMe2)2 is a mixture of spins (⟨S²⟩ is 0.52, against 0.00 for a pure singlet), and no energy is corrected for that.", "ωB97M-V": 2.72, "PBE0-D3(BJ)": 2.66, "r²SCAN-D4": 2.57, "B2GP-PLYP-D3(BJ)": 2.81}, {"member": "e⁻ + ZrCp(NMe2)3 → Zr(NMe2)3 + Cp⁻", "ωB97M-V": 2.41, "PBE0-D3(BJ)": 2.28, "r²SCAN-D4": 2.18, "B2GP-PLYP-D3(BJ)": 2.48}], "agreement": {"margin": 0.05, "all methods": {"on_each_member's_sign": {"agree": 4, "disagree": 0}, "on_each_pair's_order": {"agree": 3, "disagree": 2, "too_close_to_tell": 1}}, "PBE0-D3(BJ) against ωB97M-V": {"on_each_member's_sign": {"agree": 4, "disagree": 0}, "on_each_pair's_order": {"agree": 3, "disagree": 2, "too_close_to_tell": 1}, "mean_difference": 0.142, "mean_absolute_difference_as_percent_of_the_mean_size": 9.6, "mean_absolute_difference_in_changes_between_members_as_percent_of_their_mean_size": 128.2}, "r²SCAN-D4 against ωB97M-V": {"on_each_member's_sign": {"agree": 4, "disagree": 0}, "on_each_pair's_order": {"agree": 3, "disagree": 2, "too_close_to_tell": 1}, "mean_difference": 0.055, "mean_absolute_difference_as_percent_of_the_mean_size": 9.9, "mean_absolute_difference_in_changes_between_members_as_percent_of_their_mean_size": 128.7}, "B2GP-PLYP-D3(BJ) against ωB97M-V": {"on_each_member's_sign": {"agree": 4, "disagree": 0}, "on_each_pair's_order": {"agree": 6, "disagree": 0}, "mean_difference": 0.09, "mean_absolute_difference_as_percent_of_the_mean_size": 3.6, "mean_absolute_difference_in_changes_between_members_as_percent_of_their_mean_size": 14.9}, "CCSD(T) against ωB97M-V": {"on_each_member's_sign": {"agree": 2, "disagree": 0}, "on_each_pair's_order": {"agree": 1, "disagree": 0}, "mean_difference": 0.01, "mean_absolute_difference_as_percent_of_the_mean_size": 0.4, "mean_absolute_difference_in_changes_between_members_as_percent_of_their_mean_size": 5.1}}}, {"quantity": "the threshold at 0 K of dissociative ionisation, in eV", "methods_and_checks": ["A threshold is the least energy that an electron has to bring for the parts at rest, with no barrier or resonance calculated, and a negative one means that the step gives out energy. Single points in PySCF, in a triple-zeta basis with diffuse functions (quadruple zeta for CCSD(T)), on ωB97X-D3(BJ) structures, with a shared spin–orbit shift and, unless the value is vertical, zero-point energy. A member may never have been made. Each ion has the lowest form that any start reached. Other isomers weren't searched for, and may lie lower. The check that follows covers only the members that are marked as within it. On 16 measured thresholds of dissociative ionisation (of halomethanes, three hydrides and three carbonyls), ωB97M-V is off by a mean of 0.25 eV (2.1%), which passes the limit of 3% that was set beforehand, as do its trends."], "members": [{"member": "e⁻ + ZrCp → Zr⁺ + Cp + 2 e⁻", "note": "The doublet of ZrCp lies too close to its quartet to be sure of its spin. One determinant may give only part of the spin–orbit lowering of the free Zr⁺, so thresholds that produce it may be too high.", "ωB97M-V": 10.54, "PBE0-D3(BJ)": 10.77, "r²SCAN-D4": 10.65, "B2GP-PLYP-D3(BJ)": 10.61, "CCSD(T)": 10.66}, {"member": "e⁻ + ZrCp(NMe2) → Zr(NMe2)⁺ (rearranged) + Cp + 2 e⁻", "note": "Zr(NMe2)⁺ has 1 new Zr–C contact at a bonding distance (2.59 Å) and 1 new Zr–H contact at a bonding distance (2.32 Å). So this value isn't comparable with an intact ion's.", "ωB97M-V": 10.11, "PBE0-D3(BJ)": 10.07, "r²SCAN-D4": 9.97, "B2GP-PLYP-D3(BJ)": 10.22, "CCSD(T)": 10.28}, {"member": "e⁻ + ZrCp(NMe2)2 → Zr(NMe2)2⁺ + Cp + 2 e⁻", "ωB97M-V": 9.98, "PBE0-D3(BJ)": 9.8, "r²SCAN-D4": 9.68, "B2GP-PLYP-D3(BJ)": 9.98}, {"member": "e⁻ + ZrCp(NMe2)3 → Zr(NMe2)3⁺ + Cp + 2 e⁻", "ωB97M-V": 9.36, "PBE0-D3(BJ)": 9.15, "r²SCAN-D4": 9.02, "B2GP-PLYP-D3(BJ)": 9.38}], "agreement": {"margin": 0.05, "all methods": {"on_each_member's_sign": {"agree": 4, "disagree": 0}, "on_each_pair's_order": {"agree": 6, "disagree": 0}}, "PBE0-D3(BJ) against ωB97M-V": {"on_each_member's_sign": {"agree": 4, "disagree": 0}, "on_each_pair's_order": {"agree": 6, "disagree": 0}, "mean_difference": -0.05, "mean_absolute_difference_as_percent_of_the_mean_size": 1.7, "mean_absolute_difference_in_changes_between_members_as_percent_of_their_mean_size": 39.8}, "r²SCAN-D4 against ωB97M-V": {"on_each_member's_sign": {"agree": 4, "disagree": 0}, "on_each_pair's_order": {"agree": 6, "disagree": 0}, "mean_difference": -0.167, "mean_absolute_difference_as_percent_of_the_mean_size": 2.2, "mean_absolute_difference_in_changes_between_members_as_percent_of_their_mean_size": 41.1}, "B2GP-PLYP-D3(BJ) against ωB97M-V": {"on_each_member's_sign": {"agree": 4, "disagree": 0}, "on_each_pair's_order": {"agree": 6, "disagree": 0}, "mean_difference": 0.05, "mean_absolute_difference_as_percent_of_the_mean_size": 0.5, "mean_absolute_difference_in_changes_between_members_as_percent_of_their_mean_size": 10.4}, "CCSD(T) against ωB97M-V": {"on_each_member's_sign": {"agree": 2, "disagree": 0}, "on_each_pair's_order": {"agree": 1, "disagree": 0}, "mean_difference": 0.145, "mean_absolute_difference_as_percent_of_the_mean_size": 1.4, "mean_absolute_difference_in_changes_between_members_as_percent_of_their_mean_size": 11.6}}}, {"quantity": "the threshold at 0 K of dissociative attachment, with the electron on what remains, in eV", "methods_and_checks": ["A threshold is the least energy that an electron has to bring for the parts at rest, with no barrier or resonance calculated, and a negative one means that the step gives out energy. Single points in PySCF, in a triple-zeta basis with diffuse functions (quadruple zeta for CCSD(T)), on ωB97X-D3(BJ) structures, with a shared spin–orbit shift and, unless the value is vertical, zero-point energy. A member may never have been made. Each ion has the lowest form that any start reached. Other isomers weren't searched for, and may lie lower. Thresholds of attachment aren't checked against measurements."], "members": [{"member": "e⁻ + ZrCp → Zr⁻ + Cp", "note": "The doublet of ZrCp lies too close to its quartet to be sure of its spin. One determinant may give only part of the spin–orbit lowering of the free Zr⁻, so thresholds that produce it may be too high.", "ωB97M-V": 3.69, "PBE0-D3(BJ)": 3.84, "r²SCAN-D4": 3.62, "B2GP-PLYP-D3(BJ)": 3.9, "CCSD(T)": 3.72}, {"member": "e⁻ + ZrCp(NMe2) → Zr(NMe2)⁻ + Cp", "note": "In the reference determinant of B2GP-PLYP-D3(BJ), Zr(NMe2)⁻ is a mixture of spins (⟨S²⟩ is 2.20, against 2.00 for a pure triplet), which makes B2GP-PLYP-D3(BJ) less sure.", "ωB97M-V": 3.95, "PBE0-D3(BJ)": 4.01, "r²SCAN-D4": 3.9, "B2GP-PLYP-D3(BJ)": 4.24, "CCSD(T)": 3.99}, {"member": "e⁻ + ZrCp(NMe2)2 → Zr(NMe2)2⁻ + Cp", "note": "In the reference determinant of B2GP-PLYP-D3(BJ), Zr(NMe2)2⁻ is a mixture of spins (⟨S²⟩ is 0.98, against 0.75 for a pure doublet), which makes B2GP-PLYP-D3(BJ) less sure.", "ωB97M-V": 4.14, "PBE0-D3(BJ)": 4.08, "r²SCAN-D4": 3.95, "B2GP-PLYP-D3(BJ)": 4.33}, {"member": "e⁻ + ZrCp(NMe2)3 → Zr(NMe2)3⁻ + Cp", "ωB97M-V": 4.12, "PBE0-D3(BJ)": 3.93, "r²SCAN-D4": 3.81, "B2GP-PLYP-D3(BJ)": 4.11}], "agreement": {"margin": 0.05, "all methods": {"on_each_member's_sign": {"agree": 4, "disagree": 0}, "on_each_pair's_order": {"agree": 3, "disagree": 1, "too_close_to_tell": 2}}, "PBE0-D3(BJ) against ωB97M-V": {"on_each_member's_sign": {"agree": 4, "disagree": 0}, "on_each_pair's_order": {"agree": 4, "disagree": 1, "too_close_to_tell": 1}, "mean_difference": -0.01, "mean_absolute_difference_as_percent_of_the_mean_size": 2.9, "mean_absolute_difference_in_changes_between_members_as_percent_of_their_mean_size": 75.0}, "r²SCAN-D4 against ωB97M-V": {"on_each_member's_sign": {"agree": 4, "disagree": 0}, "on_each_pair's_order": {"agree": 3, "disagree": 1, "too_close_to_tell": 2}, "mean_difference": -0.155, "mean_absolute_difference_as_percent_of_the_mean_size": 3.9, "mean_absolute_difference_in_changes_between_members_as_percent_of_their_mean_size": 59.2}, "B2GP-PLYP-D3(BJ) against ωB97M-V": {"on_each_member's_sign": {"agree": 4, "disagree": 0}, "on_each_pair's_order": {"agree": 4, "disagree": 1, "too_close_to_tell": 1}, "mean_difference": 0.17, "mean_absolute_difference_as_percent_of_the_mean_size": 4.4, "mean_absolute_difference_in_changes_between_members_as_percent_of_their_mean_size": 60.5}, "CCSD(T) against ωB97M-V": {"on_each_member's_sign": {"agree": 2, "disagree": 0}, "on_each_pair's_order": {"agree": 1, "disagree": 0}, "mean_difference": 0.035, "mean_absolute_difference_as_percent_of_the_mean_size": 0.9, "mean_absolute_difference_in_changes_between_members_as_percent_of_their_mean_size": 3.8}}}]}